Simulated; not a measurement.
{"material": "amorphous SiO₂/largely crystalline HfO₂ with an oxide layer of 75% Zr and 25% Al", "family": "dipole layers between amorphous silica and largely crystalline hafnia", "design": {"dopant": "Zr", "codopant": "Al", "share": 25}, "added_cations_1e14_per_cm2": {"Al": 1.81, "Zr": 5.44}, "method": "Learned potentials made this structure. NEP89 quenched the two films, and PET-MAD relaxed them, and then, with every mass set to 25 u, melted the middle of the stack at 5000 K, held it at 3200 K for 4.5 ps, cooled it to 1400 K in 9 ps and then to 100 K, and relaxed it. r²SCAN at 500 eV (PAW, Γ point, dipole correction) then relaxed it for up to 12 steps, towards 0.12 eV/Å. Atoms tagged 0 stayed where the potentials put them, and those tagged 2 moved as one body. The undoped stacks' and crystalline oxides' values were calculated beforehand in the DFT code, with the same PAW files. A threshold shift is the vacuum step of a blank, which is the same stack with a layer of HfO₂, less this stack's.", "check_against_measurements": "This method missed its check: for six elements, differences between mean shifts were 0.32 V off, where 0.25 was allowed and predicting no change gives 0.44. That supports a large change's direction, and not its size. The other quantities are unchecked. Measured with Al alone, in other stacks: +40 mV for each 10¹⁴/cm² (Suarez-Segovia et al., IEEE Electron Device Letters), and +0.12 V for 0.56 nm of its oxide (Zheng et al., IEEE Transactions on Electron Devices, 2022). No measured shift was compared for Zr.", "limits": "There is no silicon channel, gate metal or fixed charge, and the layer was put at the interface by hand. The potentials have no explicit long-range electrostatics. PET-MAD's energies favour large dipoles more than r²SCAN's do, so it probably exaggerates differences between layers. The slab's free faces can set its gap. The melt's height is fixed by an assumed volume for each oxide, which the added thickness mostly repeats.", "note": "This is one small glass. Its step scatters from glass to glass by 0.6 to 1.2 V, depending on the layer, so only the mean of many is a prediction. A state's shares are as the DFT code divides it among the atoms, and another division would give other shares.", "zero_of_the_shifts": "The blank only adds HfO₂ to HfO₂, which should shift nothing, yet its vacuum step lies 0.26 ± 0.05 V from that of the stack with no layer, for an unknown cause. So the zero of these shifts is unsure by about that much, and those from the blank were mostly more negative than the measured ones. This layer's mean shift is negative from the blank and positive from the stack with no layer, so the calculation doesn't show which way it moves a threshold.", "threshold_shift_of_all_cells_V": {"mean": -0.049, "standard_error": 0.066, "cells": 128, "mean_from_the_stack_with_no_layer": 0.216}, "r2SCAN": {"vacuum_step_hafnia_less_silica_eV": -1.041, "slab_gap_eV": 3.902, "highest_filled_state_shares": {"O": 0.96, "Si": 0.0, "Hf": 0.03, "Zr": 0.0, "Al": 0.01}, "lowest_empty_state_shares": {"O": 0.33, "Si": 0.02, "Hf": 0.03, "Zr": 0.62, "Al": 0.0}, "threshold_shift_V": -0.341, "largest_force_left_eV_per_angstrom": 0.092, "dopants": {"Al": {"effective_coordination_number": 4.43, "oxygen_bond_angstrom": 1.829, "share_of_its_oxygens_on_Si": 0.11, "share_of_its_oxygens_on_Hf": 0.78}, "Zr": {"effective_coordination_number": 5.2, "oxygen_bond_angstrom": 2.078, "share_of_its_oxygens_on_Si": 0.43, "share_of_its_oxygens_on_Hf": 0.38}}, "Si_O_Si_bridges": 42, "oxygens_on_one_Si": 12, "O_O_bonds": 0}, "structure_from_the_learned_potentials": {"cell_angstrom": [10.5, 10.5, 29.0], "elements": "O O O O O O O O Si O Si O O O Si O Si O O Si O Si O O Si Si Si O O O Si O O O Si O Si O O O Si O O O O O O O O Si Si Si Si O Si O O O O Si O O Si O Si O Si O O O Si Si Hf O O Hf Hf O O O O Hf O O O O O Hf O Hf O O O O Hf O O Hf O Hf O Hf O O O O O O Hf O O O O Hf Hf Hf O Hf O O Hf O O O Hf O Hf O O O Hf Hf O O Hf O Hf O O O Hf O Hf O O Zr O O Al O O O O O Zr O O Zr O Zr Zr O O Al Zr O O", "tags": "00101010110110110010100000011110010101010110100010100010111100111010101121212222121221211112112121121212221122221211212211212212212211211112121111111111111111111111111", "positions_angstrom": [[5.346, 7.885, 5.517], [6.791, 5.822, 5.917], [1.077, 9.2, 13.47], [0.037, 2.566, 6.733], [7.245, 7.658, 12.33], [3.437, 4.273, 8.152], [8.542, 6.92, 14.793], [1.665, 0.792, 5.764], [4.404, 0.105, 12.767], [9.082, 1.345, 10.114], [1.586, 2.216, 6.527], [7.356, 5.094, 9.976], [7.394, 9.963, 10.556], [2.336, 8.826, 7.263], [7.663, 0.764, 9.567], [1.593, 3.334, 9.79], [7.77, 0.373, 6.365], [4.191, 5.452, 5.893], [8.333, 1.756, 12.658], [1.474, 7.513, 7.739], [6.467, 1.793, 9.808], [8.383, 5.905, 6.187], [7.542, 0.557, 7.961], [5.347, 9.317, 7.713], [9.937, 8.491, 5.977], [5.214, 8.133, 8.828], [2.143, 9.734, 5.902], [1.625, 5.103, 11.654], [5.253, 9.34, 12.135], [3.859, 8.531, 9.654], [1.379, 10.129, 12.193], [5.153, 6.782, 7.912], [8.458, 3.424, 8.052], [6.165, 3.531, 11.702], [2.932, 2.97, 8.966], [5.194, 1.344, 12.11], [5.375, 6.476, 6.315], [8.885, 8.388, 18.481], [8.534, 5.994, 7.812], [2.87, 0.248, 12.294], [9.028, 3.075, 6.554], [9.978, 4.918, 9.743], [0.93, 6.698, 14.586], [8.937, 9.77, 6.066], [1.439, 9.372, 10.753], [9.098, 7.178, 5.44], [3.725, 9.862, 5.461], [1.899, 6.135, 6.96], [0.047, 8.529, 15.973], [8.52, 4.809, 8.922], [6.564, 8.823, 11.337], [2.922, 4.879, 6.721], [5.168, 9.394, 6.084], [10.449, 7.977, 7.431], [1.235, 8.257, 14.762], [0.84, 8.941, 5.198], [6.214, 7.798, 10.084], [10.249, 3.237, 11.653], [4.374, 0.218, 14.373], [0.619, 4.228, 10.702], [6.382, 10.398, 5.651], [2.355, 1.893, 7.913], [2.453, 8.154, 10.384], [4.071, 2.567, 10.03], [9.579, 1.775, 11.612], [8.192, 1.866, 5.857], [5.424, 2.343, 10.877], [2.261, 3.598, 5.929], [1.678, 7.224, 9.307], [8.988, 4.465, 5.702], [3.001, 5.858, 12.144], [7.753, 8.046, 13.974], [3.865, 2.416, 23.377], [1.77, 2.372, 17.75], [2.576, 4.17, 23.747], [5.215, 7.392, 18.281], [1.199, 4.168, 22.277], [0.077, 9.419, 21.981], [7.857, 5.912, 21.787], [7.852, 9.414, 21.786], [9.2, 2.787, 17.606], [3.862, 9.416, 23.378], [6.685, 4.288, 16.113], [5.33, 5.918, 21.98], [5.016, 7.667, 23.798], [6.696, 4.174, 20.024], [2.603, 9.417, 21.795], [5.489, 4.179, 18.102], [1.916, 2.414, 14.971], [0.457, 2.651, 16.336], [8.555, 2.852, 14.976], [7.821, 7.665, 23.739], [6.65, 0.682, 20.158], [6.539, 5.9, 18.238], [1.199, 7.67, 22.279], [1.387, 7.669, 20.217], [2.571, 0.667, 23.749], [2.204, 9.53, 19.747], [8.863, 5.551, 17.574], [3.867, 5.916, 23.375], [3.628, 0.432, 19.649], [6.45, 4.168, 22.272], [6.348, 8.432, 14.708], [10.262, 7.669, 23.802], [5.018, 4.167, 23.8], [2.573, 7.67, 23.751], [4.906, 3.182, 14.233], [4.121, 3.979, 16.538], [9.11, 9.416, 23.37], [2.607, 5.92, 21.794], [0.08, 2.419, 21.981], [5.326, 9.419, 21.982], [1.162, 9.547, 18.029], [9.112, 2.418, 23.371], [5.256, 1.007, 18.713], [9.731, 9.913, 17.419], [5.013, 0.668, 23.802], [2.386, 2.33, 19.616], [7.82, 0.67, 23.735], [10.26, 0.668, 23.799], [10.053, 6.426, 16.098], [6.721, 1.098, 14.642], [7.823, 4.17, 23.748], [3.333, 8.248, 18.491], [6.443, 0.669, 22.27], [7.854, 2.426, 21.787], [7.622, 9.39, 19.623], [0.082, 5.92, 21.986], [10.264, 4.166, 23.801], [1.19, 0.739, 20.197], [1.197, 0.668, 22.277], [9.112, 5.916, 23.373], [1.613, 4.186, 20.05], [4.274, 2.81, 19.095], [6.446, 7.668, 22.269], [7.998, 10.176, 16.271], [2.186, 5.991, 19.419], [1.315, 6.573, 17.629], [4.633, 0.843, 16.809], [2.605, 2.415, 21.795], [8.074, 5.665, 19.544], [5.327, 2.419, 21.982], [8.26, 2.453, 19.44], [6.632, 7.648, 20.093], [6.035, 9.443, 18.12], [4.968, 5.297, 15.084], [4.317, 5.546, 11.182], [4.881, 6.796, 16.436], [8.467, 4.015, 16.488], [6.514, 5.198, 13.536], [2.714, 7.43, 11.801], [9.221, 4.124, 19.91], [8.96, 0.466, 19.035], [8.57, 9.408, 13.655], [5.986, 10.083, 15.755], [6.642, 2.435, 18.148], [10.233, 4.458, 15.813], [6.236, 5.59, 11.539], [3.564, 5.675, 13.653], [6.882, 3.067, 13.805], [8.749, 0.691, 14.566], [4.095, 5.722, 18.98], [10.307, 0.785, 15.898], [2.026, 8.178, 17.226], [3.738, 2.187, 15.486], [2.57, 8.562, 15.625], [0.179, 0.72, 12.204]]}, "structure_after_r2SCAN": {"cell_angstrom": [10.5, 10.5, 29.0], "elements": "O O O O O O O O Si O Si O O O Si O Si O O Si O Si O O Si Si Si O O O Si O O O Si O Si O O O Si O O O O O O O O Si Si Si Si O Si O O O O Si O O Si O Si O Si O O O Si Si Hf O O Hf Hf O O O O Hf O O O O O Hf O Hf O O O O Hf O O Hf O Hf O Hf O O O O O O Hf O O O O Hf Hf Hf O Hf O O Hf O O O Hf O Hf O O O Hf Hf O O Hf O Hf O O O Hf O Hf O O Zr O O Al O O O O O Zr O O Zr O Zr Zr O O Al Zr O O", "tags": "00101010110110110010100000011110010101010110100010100010111100111010101121212222121221211112112121121212221122221211212211212212212211211112121111111111111111111111111", "positions_angstrom": [[5.346, 7.885, 5.517], [6.791, 5.822, 5.917], [0.984, 9.274, 13.309], [0.037, 2.566, 6.733], [7.211, 7.649, 12.253], [3.437, 4.273, 8.152], [8.454, 6.945, 14.683], [1.665, 0.792, 5.764], [4.381, 0.112, 12.657], [9.107, 1.384, 10.024], [1.586, 2.216, 6.527], [7.362, 5.094, 9.97], [7.436, 9.972, 10.523], [2.336, 8.826, 7.263], [7.681, 0.779, 9.548], [1.596, 3.328, 9.798], [7.77, 0.373, 6.365], [4.191, 5.452, 5.893], [8.276, 1.766, 12.521], [1.474, 7.513, 7.739], [6.483, 1.803, 9.784], [8.383, 5.905, 6.187], [7.542, 0.557, 7.961], [5.347, 9.317, 7.713], [9.937, 8.491, 5.977], [5.214, 8.133, 8.828], [2.143, 9.734, 5.902], [1.58, 5.169, 11.579], [5.243, 9.359, 12.031], [3.861, 8.542, 9.64], [1.355, 10.194, 12.051], [5.153, 6.782, 7.912], [8.458, 3.424, 8.052], [6.102, 3.58, 11.626], [2.932, 2.97, 8.966], [5.213, 1.364, 12.074], [5.375, 6.476, 6.315], [8.795, 8.4, 18.305], [8.534, 5.994, 7.812], [2.866, 0.267, 12.138], [9.028, 3.075, 6.554], [9.995, 4.944, 9.676], [0.807, 6.735, 14.346], [8.937, 9.77, 6.066], [1.409, 9.424, 10.618], [9.098, 7.178, 5.44], [3.725, 9.862, 5.461], [1.899, 6.135, 6.96], [-0.035, 8.547, 15.786], [8.52, 4.809, 8.922], [6.58, 8.846, 11.283], [2.922, 4.879, 6.721], [5.168, 9.394, 6.084], [10.449, 7.977, 7.431], [1.135, 8.282, 14.559], [0.84, 8.941, 5.198], [6.242, 7.808, 10.039], [10.188, 3.309, 11.606], [4.301, 0.208, 14.256], [0.603, 4.257, 10.656], [6.382, 10.398, 5.651], [2.355, 1.893, 7.913], [2.437, 8.195, 10.339], [4.066, 2.531, 10.002], [9.556, 1.835, 11.526], [8.192, 1.866, 5.857], [5.425, 2.351, 10.83], [2.261, 3.598, 5.929], [1.685, 7.214, 9.298], [8.988, 4.465, 5.702], [2.944, 5.924, 12.062], [7.69, 8.077, 13.868], [3.713, 2.457, 23.138], [1.68, 2.422, 17.504], [2.424, 4.21, 23.508], [5.115, 7.422, 18.088], [1.047, 4.209, 22.038], [-0.075, 9.459, 21.741], [7.705, 5.952, 21.547], [7.699, 9.454, 21.547], [9.104, 2.823, 17.415], [3.709, 9.457, 23.138], [6.599, 4.29, 15.94], [5.178, 5.958, 21.74], [4.864, 7.707, 23.559], [6.568, 4.204, 19.802], [2.451, 9.457, 21.555], [5.382, 4.208, 17.912], [1.808, 2.408, 14.739], [0.35, 2.679, 16.096], [8.504, 2.885, 14.806], [7.669, 7.706, 23.499], [6.534, 0.717, 19.936], [6.434, 5.93, 18.029], [1.046, 7.71, 22.04], [1.261, 7.711, 19.981], [2.418, 0.707, 23.51], [2.095, 9.575, 19.517], [8.77, 5.576, 17.375], [3.715, 5.957, 23.136], [3.506, 0.485, 19.464], [6.298, 4.208, 22.033], [6.272, 8.476, 14.561], [10.11, 7.71, 23.563], [4.865, 4.208, 23.56], [2.421, 7.71, 23.511], [4.803, 3.206, 14.096], [4.0, 4.033, 16.367], [8.958, 9.457, 23.131], [2.455, 5.961, 21.554], [-0.073, 2.459, 21.742], [5.174, 9.459, 21.743], [1.083, 9.591, 17.792], [8.96, 2.458, 23.131], [5.127, 1.064, 18.526], [9.641, 9.925, 17.234], [4.861, 0.708, 23.562], [2.263, 2.365, 19.385], [7.668, 0.71, 23.496], [10.108, 0.708, 23.56], [9.998, 6.449, 15.94], [6.637, 1.141, 14.532], [7.671, 4.21, 23.508], [3.242, 8.298, 18.285], [6.291, 0.709, 22.03], [7.702, 2.466, 21.548], [7.506, 9.43, 19.397], [-0.07, 5.96, 21.747], [10.112, 4.206, 23.562], [1.054, 0.777, 19.948], [1.044, 0.709, 22.038], [8.959, 5.956, 23.134], [1.489, 4.225, 19.81], [4.151, 2.855, 18.898], [6.294, 7.709, 22.03], [7.917, 10.157, 16.093], [2.086, 6.028, 19.221], [1.233, 6.61, 17.415], [4.503, 0.883, 16.642], [2.453, 2.455, 21.556], [7.951, 5.71, 19.335], [5.175, 2.459, 21.742], [8.136, 2.485, 19.224], [6.487, 7.701, 19.868], [5.934, 9.492, 17.892], [4.884, 5.334, 14.937], [4.258, 5.635, 11.095], [4.796, 6.855, 16.246], [8.388, 4.057, 16.294], [6.423, 5.244, 13.433], [2.659, 7.508, 11.778], [9.08, 4.163, 19.712], [8.841, 0.491, 18.824], [8.5, 9.43, 13.492], [5.884, 10.099, 15.63], [6.526, 2.46, 17.935], [10.169, 4.499, 15.61], [6.182, 5.649, 11.461], [3.468, 5.702, 13.566], [6.777, 3.081, 13.689], [8.646, 0.715, 14.416], [3.99, 5.772, 18.786], [10.204, 0.801, 15.729], [1.95, 8.214, 17.011], [3.613, 2.227, 15.333], [2.482, 8.562, 15.407], [0.196, 0.815, 12.074]]}, "run_times": ["melt and quench of 2 cells with the learned potential PET-MAD, 64 runs (167 atoms): 2,811 to 7,148 s each on 4 vCPUs (AMD EPYC, Intel Xeon).", "r²SCAN relaxation, 128 runs (167 atoms): 130 to 963 s each on 16 vCPUs (AMD EPYC, Intel Xeon).", "HSE06 single point, 4 runs (167 atoms): 444 to 1,041 s each on 16 vCPUs (AMD EPYC, Intel Xeon)."]}